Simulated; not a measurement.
{"formula": "PdCl5", "space_group": "P-1", "property": "relaxed structure and formation energy", "method": {"name": "r²SCAN+rVV10", "program": "dft", "known_error": "On layered crystals in our tests, it missed measured formation enthalpies by 0.08 eV per atom and volumes by 1.9% on average. Its competing phases and elements may have used any of our builds. Put on one zero, their energies agreed within 0.13 meV per atom in nine of ten, but about one magnetic run in fifty ended in another state."}, "notes": ["The hull is built from a list of measured and predicted phases of these elements, in the same method. Most of those were relaxed by a learned potential and then loosely by DFT, which in a few left the potential's cell as it was.", "In our tests the cohesive energies of 22 transition metals missed by 0.4 eV per atom on average, and a compound carries its elements' errors in proportion.", "A label such as Cl1 counts that element's sites, in the structure's order.", "The formation energy is relative to fcc Pd (ferromagnetic in r²SCAN+rVV10, unlike the real metal; the moments lower that metal by about 10 meV per Pd atom) and Cl₂ molecules.", "Our list of phases has no other structure of this formula, so none was compared.", "DFT overbinds the Cl₃⁻ ion. In our test of the free ion, Cl⁻ and Cl₂ bind by 1.07 eV in CCSD(T), but by 1.50 in r²SCAN and 1.29 in HSE06. So a crystal that holds it can seem more stable than it is, by about that difference for each ion. In our tests on three salts of Br₃⁻ and I₃⁻, which are measured from the solid halogens, r²SCAN and HSE06 differed by under 0.1 eV, against 0.6 to 0.7 for those of F₃⁻.", "Its gap is called direct or indirect in the zone of the magnetic cell, which is twice as large as the crystal's primitive cell and folds its bands.", "Without a U, the gap in r²SCAN+rVV10 of a compound with moments on an open d shell can be several times too narrow.", "r²SCAN+rVV10 can choose the wrong magnetic order, or give one to a crystal that really has none."], "values": {"formation_energy_eV_per_atom": -0.459, "energy_above_hull_meV_per_atom": 50, "cohesive_energy_eV_per_atom": 2.29, "band_gap_eV": 0.51, "gap_is_direct": false, "least_direct_gap_eV": 0.71, "density_g_per_cm3": 3.28, "volume_Å3_per_atom": 23.95, "magnetic_order": "antiferromagnetic", "kind_of_order_is_decided_in_this_method": true, "net_moment_μB_per_formula_unit": 0.0, "dimensions_of_bonding": 2, "is_polar": false, "nearest_neighbours_Å": {"Cl–Cl": 2.28, "Pd–Cl": 2.33}, "neighbours": {"Pd": "6 Cl (2 at 2.33, 2 at 2.35 and 2 at 2.58 Å)", "Cl1": "2 Cl at 2.28 Å (180° apart)", "Cl2": "1 Cl at 2.28 Å and 1 Pd at 2.35 Å (Cl–Cl–Pd 105°)", "Cl3": "2 Pd at 2.33 and 2.58 Å (97° apart)"}, "shortest_distances_of_other_pairs_Å": {"Pd–Pd": 3.67}, "lowest_mixture_of_other_formulas": [{"formula": "PdCl3", "space_group": "C2/c", "share_of_atoms": 0.667, "formation_energy_eV_per_atom": -0.661, "structure_is_by_analogy": true}, {"formula": "Cl2", "space_group": "Cmce", "share_of_atoms": 0.333, "formation_energy_eV_per_atom": -0.207, "structure_is_from": "the Materials Project"}], "energy_above_that_mixture_meV_per_atom": 50}, "structure": {"cell": {"a": 3.675, "b": 5.734, "c": 7.352, "alpha": 105.53, "beta": 93.33, "gamma": 103.83}, "sites": [["Pd", "1a", 0, 0, 0], ["Cl", "1b", 0, 0, 0.5], ["Cl", "2i", 0.1414, 0.2629, 0.3143], ["Cl", "2i", 0.3692, 0.7512, 0.0736]], "relaxed_in": "r²SCAN+rVV10", "before_relaxation": {"source": "a calculated one from the Alexandria database", "space_group": "P-1", "cell": {"a": 3.748, "b": 6.624, "c": 7.666, "alpha": 112.1, "beta": 93.14, "gamma": 100.87}, "sites": [["Pd", "1a", 0, 0, 0], ["Cl", "1b", 0, 0, 0.5], ["Cl", "2i", 0.1186, 0.2184, 0.3303], ["Cl", "2i", 0.3738, 0.7644, 0.0323]]}}, "notes_on_the_results": {"notes": ["DFT reaches this structure both by itself and after a learned potential has taken the relaxation's first steps. No distortion of lower symmetry was looked for, except any that an order of spins or orbitals brings, so the crystal may be unstable against one.", "Through its 6 Cl, Pd shares edges with 2 Pd.", "The strongest bonds, judged by their lengths, form layers, and the shortest contact between those is Cl–Cl at 3.19 Å."]}, "run_times": {"relaxation_and_ground_state": ["The learned potential PET-MAD, first guess at the structure, which DFT may not use (6 atoms): 12 s on 4 vCPUs (Intel Xeon).", "r²SCAN+rVV10 single point, 3 runs (6 atoms): from 9 s (140 k-points, light settings) to 11 s (72 k-points, spin-polarised) on 4 vCPUs (Intel Xeon), summing to 31 s.", "r²SCAN+rVV10 single point, 25 runs (spin-polarised): from 5 s (12 atoms, 80 k-points, light settings) to 17 s (6 atoms, 360 k-points) on 16 vCPUs, summing to 3.5 min.", "r²SCAN+rVV10 relaxation, 8 runs (spin-polarised): from 11 s (6 atoms, 140 k-points, 2 steps) to 2.7 min (24 atoms, 90 k-points, 6 steps) on 16 vCPUs, summing to 5.2 min.", "r²SCAN+rVV10 single point with band energies, 3 runs (12 atoms, 180 k-points, spin-polarised): from 13 s (bands at 38 k-points) to 42 s (bands at 250 k-points) on 16 vCPUs, summing to 75 s.", "Together these used 2.7 vCPU-hours."]}}